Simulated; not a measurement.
{"formula": "CaNi2F6", "space_group": "P-31m", "property": "infrared spectrum", "method": {"name": "r²SCAN+U (U = 2.4 eV on Ni), from the harmonic vibrations at Γ and the Born charges, with those charges from Berry phases, and with the electronic permittivity in HSE06", "program": "dft", "known_error": "In our tests of r²SCAN on 200 measured infrared and Raman lines of 41 crystals, half of the frequencies were within 1.6% and nine in ten within 7%, soft ones worst, but no intensity was compared with a measurement; none of those tests was on a magnet."}, "notes": ["In our tests HSE06's electronic permittivity was 5% below the measured one in MnO, and 7 to 25% below PBEsol+U's in four oxides.", "By symmetry, the optical modes are 2A1g + 4Eg, seen in Raman spectra alone; 3A2u + 4Eu, seen in infrared spectra alone; and A1u + 2A2g, seen in neither.", "Only a few kinds of bond are examined in naming a mode's motion, so it may also stretch others.", "The lines are at their harmonic, transverse frequencies. Stability away from Γ wasn't calculated. Intensities are areas, averaged over directions and for a mole of the formula as it's written. A relative one has the largest as 100, and is null where symmetry forbids the line. Brackets give the direction of the field that is absorbed. Only the main shares of the kinetic energy are given.", "The remaining notes are on the crystal's structure and ground state.", "In our tests on five chlorides and bromides, the gap in r²SCAN with a U was up to 1.5 eV too narrow. We have tested no fluoride, whose gap may be several eV too narrow.", "r²SCAN+U can choose the wrong magnetic order, or give one to a crystal that really has none."], "caution": "The crystal's structure or ground state is in some doubt; see the notes after the results.", "values": {"infrared_active_lines": 7, "strongest_line_cm-1": 378, "its_intensity_km_per_mol": 1096, "total_intensity_km_per_mol": 2040, "highest_polar_longitudinal_frequency_cm-1": 525, "lines": [{"frequency_cm-1": 137, "symmetry": "A2u (∥ c)", "relative_intensity": 7, "raman_active": false, "kinetic_energy": "F 75%, Ca 24%"}, {"frequency_cm-1": 158, "symmetry": "A2g", "relative_intensity": null, "raman_active": false, "kinetic_energy": "Ni 79%, F 21%"}, {"frequency_cm-1": 163, "symmetry": "Eg", "relative_intensity": null, "raman_active": true, "kinetic_energy": "F 94%"}, {"frequency_cm-1": 196, "symmetry": "Eu (⊥ c)", "relative_intensity": 20, "raman_active": false, "kinetic_energy": "F 77%, Ca 22%"}, {"frequency_cm-1": 224, "symmetry": "Eu (⊥ c)", "relative_intensity": 3, "raman_active": false, "kinetic_energy": "Ca 55%, F 24%, Ni 22%"}, {"frequency_cm-1": 244, "symmetry": "A1g", "relative_intensity": null, "raman_active": true, "kinetic_energy": "F 100%"}, {"frequency_cm-1": 261, "symmetry": "Eg", "relative_intensity": null, "raman_active": true, "kinetic_energy": "Ni 74%, F 26%"}, {"frequency_cm-1": 293, "symmetry": "A2u (∥ c)", "relative_intensity": 5, "raman_active": false, "kinetic_energy": "Ca 59%, Ni 23%, F 18%"}, {"frequency_cm-1": 312, "symmetry": "Eg", "relative_intensity": null, "raman_active": true, "kinetic_energy": "F 96%", "motion": "stretches Ni–F"}, {"frequency_cm-1": 352, "symmetry": "Eu (⊥ c)", "relative_intensity": 5, "raman_active": false, "kinetic_energy": "F 86%", "motion": "stretches Ni–F"}, {"frequency_cm-1": 365, "symmetry": "A2g", "relative_intensity": null, "raman_active": false, "kinetic_energy": "F 79%, Ni 21%", "motion": "stretches Ni–F"}, {"frequency_cm-1": 378, "symmetry": "Eu (⊥ c)", "relative_intensity": 100, "raman_active": false, "kinetic_energy": "F 71%, Ni 24%", "motion": "stretches Ni–F"}, {"frequency_cm-1": 399, "symmetry": "A2u (∥ c)", "relative_intensity": 45, "raman_active": false, "kinetic_energy": "F 65%, Ni 33%", "motion": "stretches Ni–F"}, {"frequency_cm-1": 422, "symmetry": "A1u", "relative_intensity": null, "raman_active": false, "kinetic_energy": "F 100%", "motion": "stretches Ni–F"}, {"frequency_cm-1": 425, "symmetry": "Eg", "relative_intensity": null, "raman_active": true, "kinetic_energy": "F 83%, Ni 17%", "motion": "stretches Ni–F"}, {"frequency_cm-1": 473, "symmetry": "A1g", "relative_intensity": null, "raman_active": true, "kinetic_energy": "F 100%", "motion": "stretches Ni–F"}]}, "structure": {"cell": {"a": 5.188, "c": 4.902}, "sites": [["Ca", "1a", 0, 0, 0], ["Ni", "2d", "1/3", "2/3", 0.5], ["F", "6k", 0.3525, 0, 0.2765]], "relaxed_in": "r²SCAN+U (U = 2.4 eV on Ni)", "starting_structure": "a calculated one from the Alexandria database"}, "ground_state": {"method": "r²SCAN+U", "program": "dft", "energy_above_hull_meV_per_atom": 15, "magnetic_order": "ferromagnetic", "kind_of_order_is_decided_in_this_method": false}, "notes_on_the_results": {"notes": ["The Born charges, as means over directions and each element's atoms, are 2.47 for Ca, 2.02 for Ni and −1.09 for F. A line's dipole needn't follow from the mean Born charges, since their principal values run from −1.39 to −0.64 for F.", "The remaining notes are on the crystal's structure and ground state.", "The magnetic order is undecided, since the lowest states are too close to rank with confidence.", "The gap depends on the order: in r²SCAN+U and on the same k-points, another state, with opposed spins and no net moment, has a gap that is 0.09 eV wider."]}, "run_times": {"this_property": ["r²SCAN+U finite-difference Γ-point phonons with their ground state (9 atoms, 96 k-points, spin-polarised): 27 s on 16 vCPUs (AMD EPYC).", "r²SCAN+U single point with Berry-phase polarisation, 7 runs (9 atoms, 5×5×5 k-mesh, spin-polarised): 10 to 31 s each on 4 vCPUs (AMD EPYC), summing to 2.6 min.", "HSE06 single point (9 atoms, 3×3×3 k-mesh, spin-polarised): 9 s on 16 vCPUs (AMD EPYC).", "HSE06 DFPT permittivity and Born charges with their ground state (9 atoms, 3×3×3 k-mesh, further k-points of its own for the field's response, spin-polarised): 76 s on 16 vCPUs (AMD EPYC).", "Together these used 40 vCPU-minutes."]}}